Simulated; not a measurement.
{"formula": "TiO2", "space_group": "P4_2/mnm", "property": "point defect", "of": {"defect": "Rh on Ti's site"}, "method": {"name": "HSE06 supercell at one k-point, with the atoms relaxed from where r²SCAN left them after a search in PBEsol, and corrected for its size", "program": "VASP 6.6.1, with our DFT code for the band gap and the permittivities, and pydefect 0.10.1 for the correction", "known_error": "Twelve levels of V to Ni in five semiconductors, none an oxide or halide, lay 0.2 eV too near the valence band on average and up to 0.75; those tests had no relaxation in the hybrid and no 4d or 5d guest. This method failed a later check on impurities of many sorts, though it would have passed without the cases in Ge. It missed 11 of 52 measured levels, and we allowed at most a fifth. With each missed one put at a band edge, it was off by 17% of the gap on average, and a guess of mid-gap by 24%. That leaves out 54 more, which it hadn't settled or hadn't been run for. Of the 33 in hosts other than Ge it missed 2, and was off by 9%, against that guess's 24%."}, "notes": ["Charges from +3 to −3 were calculated, in a supercell of 78 atoms whose images lie 9.7 Å apart. There, at one mean-value k-point, away from Γ, VASP relaxed 30 defect structures with PBEsol, and then, with r²SCAN, the best at each charge that the defect held. A relaxation stops, often at its first step in the second functional, once it is predicted to gain under 4 meV more in the first or 8 meV in the second, and that gain is counted. One that runs out of steps may have up to 50 meV left. The size correction (after Kumagai and Oba) uses a static permittivity of over 200.", "In such a compound of Ti, HSE06's gap may be too wide as well as too narrow, and the levels' depths err with it.", "The remaining notes are on the crystal's structure and ground state.", "A real form can lie above another if it is made at high pressure or temperature. DFT can also misrank two forms, as r²SCAN puts rutile above anatase, and hcp Co above bcc.", "The gap in r²SCAN is typically 20 to 30% too narrow, by our tests."], "caution": "Some of these results are doubtful; see the notes after them.", "values": {"host_band_gap_eV": 3.4, "stable_charges": null, "transition_levels": [{"charges": "+3/+1", "above_valence_band_eV": null, "below_conduction_band_eV": null}, {"charges": "+1/0", "above_valence_band_eV": 0.78, "below_conduction_band_eV": 2.62}, {"charges": "0/-1", "above_valence_band_eV": 1.17, "below_conduction_band_eV": 2.23}, {"charges": "-1/-2", "above_valence_band_eV": 3.17, "below_conduction_band_eV": 0.23}], "capture_of_a_carrier": {"charge_before": 0, "captures": "electron", "zero_phonon_line_eV": 2.23, "relaxation_energy_eV": 0.7, "mean_phonon_energy_meV": 85, "huang_rhys_factor": 8.3, "classical_barrier_to_nonradiative_capture_eV": 0.83, "emission_peak_if_radiative_eV": 1.53, "emission_width_at_300_K_eV": 0.6}}, "structure": {"cell": {"a": 4.597, "c": 2.954}, "sites": [["Ti", "2a", 0, 0, 0], ["O", "4f", 0.3046, 0.3046, 0]], "relaxed_in": "r²SCAN", "starting_structure": "a measured one from the Crystallography Open Database"}, "ground_state": {"method": "r²SCAN", "program": "our DFT code", "energy_above_hull_meV_per_atom": 14, "magnetic_order": "none"}, "notes_on_the_results": {"notes": ["VASP then relaxed the perfect cell and six of the defect's structures in HSE06, on the same lattice. The perfect cell's atoms moved by up to 0.01 Å, which gained 0.03 eV, and the defect's structures were given the same moves beforehand. The valence-band top is the perfect cell's highest level, moved by r²SCAN's step from its k-point to the true top. The gap of 3.40 eV is HSE06's by our DFT code on r²SCAN's structure, plus the 0.02 eV by which relaxing widened it at the cell's k-point.", "The study in r²SCAN has these doubts. At a charge of +3, but for the move of the valence-band top to HSE06's, holes are bound hardly more deeply than in the perfect crystal, if at all, and may lie on the host. So that charge isn't counted. Whether a charge more positive than +1 is stable isn't known, since that turns on an energy that this method can't give. The hybrid started only from its structures, so a level beside a charge of +3 isn't settled here either.", "With r²SCAN, VASP also ran the states that are stable or nearly so in a larger supercell, of 192 atoms whose images lie 13.0 Å apart, but at a charge of +3, a carrier that was held in the first cell didn't stay localised there. So they all keep the first cell's energies, of which that state's is less sure than usual.", "As the Fermi level rises through the gap, the defect's charge seems to go from +3 to +1, then 0, then −1, then −2. (+3/+1) isn't settled: at a charge of +2, its electron might trap itself in so polar a crystal, and no distortion that would trap it was calculated. Whatever that state's energy, the charges +3 and +1 cross 0.06 eV above the valence-band top and 3.34 eV below the conduction-band bottom. The charge of +1 may not be stable at all, since the state at a charge of +2 may lie lower. (+1/0) lies 0.78 eV above the valence-band top and 2.62 eV below the conduction-band bottom. (0/−1) lies 1.17 eV above the valence-band top and 2.23 eV below the conduction-band bottom. (−1/−2) lies 3.17 eV above the valence-band top and 0.23 eV below the conduction-band bottom.", "Counting from the valence-band top, the study from r²SCAN's energies, in HSE06's gap of 3.38 eV on r²SCAN's structure, has (+3/+1) unsettled at 0.44 eV; (+1/0) at 1.05 eV; (0/−1) at 1.32 eV; (−1/−2) at 2.89 eV. Not all of that study's levels are settled.", "At a charge of −1, it has 6 O at 2.02 Å, where Ti had 6 O at 1.94 to 1.99 Å. At a charge of −2, with one unpaired electron and 79% of the atoms' spin on one Rh and four Ti, it has 6 O at 2.04 Å, where Ti had 6 O at 1.94 to 1.99 Å. At a charge of 0, with one unpaired electron and 69% of the atoms' spin on one Rh, it has 6 O at 1.95 to 2.00 Å, where Ti had 6 O at 1.94 to 1.99 Å. At a charge of +1, with two unpaired electrons and 56% of the atoms' spin on one Rh, it has 6 O at 1.92 to 1.95 Å, where Ti had 6 O at 1.94 to 1.99 Å. At a charge of +3, it has 6 O at 1.86 to 1.91 Å, where Ti had 6 O at 1.94 to 1.99 Å.", "The defect's own relaxation in HSE06 gained 0.15 eV at +3, 0.02 eV at +1, 0.02 eV at 0, 0.01 eV at −1, 0.03 eV at −2 and 0.03 eV at −3.", "At a charge of 0 the defect can capture an electron from the conduction-band bottom, which frees 2.23 eV. The atoms then move, by 0.8 amu^½ Å in mass-weighted distance, and give 0.70 eV to phonons, so the emission peaks at 1.53 eV. Of that relaxation, 0.30 eV is the correction for the cell's size, mostly for the ions' polarisation beyond it. The motion and its forces are only those within the cell. By the forces that set off that motion, the phonons' mean energy is 85 meV, and so the Huang–Rhys factor is 8.3. That makes the band 0.57 eV wide at half its height in the cold, and 0.60 eV at 300 K. The two states' parabolas cross 0.83 eV up, which is the classical barrier to capture without light. Any error in HSE06's gap passes into these energies. Stiff modes rule the phonons' mean energy, so the Huang–Rhys factor is a lower bound. This isn't the light of a transition within Rh's own d or f shells, which wasn't calculated. In our one test, HSE06 put the emission of C in GaN 0.6 eV too low.", "Where Rh has a partly filled d or f shell, its levels are less sure, since its starting structures and spins come from semilocal functionals, and a hybrid too can misplace such a shell. That near the conduction-band bottom, and at so high a charge, (−1/−2) may not lie in the gap at all, given the error of the correction for the cell's size.", "No charge more positive than +3 was calculated, though it may reach one, so a level may be missing. Each charge's spin was chosen at a k-point that splits degenerate levels, and in PBEsol unless another came close there, so a higher one may be the true one. Only the nearest neighbours are listed, so longer bonds may be left out.", "The functionals r²SCAN and DD-RSH-CAM agree that this defect can turn positive (a donor level) or negative (an acceptor level), and that it is stable at a charge of +1, 0, −1 and −2. A level counts here however deep it is, and needn't dope the crystal. Further charges may be stable in each. The defect has no settled list of charges in HSE06. Of the levels that can be compared, (+1/0) differs most: r²SCAN, HSE06 and DD-RSH-CAM put it 31%, 23% and 22% of the way up their gaps, and differ by 9% of the gap. Levels that aren't settled in HSE06 are left out of this comparison, and the functionals may differ more on those. These results aren't independent: each hybrid starts from r²SCAN's structures and spins and tries no other charge, and r²SCAN takes HSE06's band edges.", "Across a series of dopants on Ti's site in this crystal, r²SCAN, HSE06 and DD-RSH-CAM mostly agree on the trend of the levels that all three give as values. Among 10 dopants, 41 pairs of those levels have the same charges and lie at least 5% of the gap apart in some functional, and all three put 37 of these pairs in the same order. That leaves out any level that one of them doesn't settle, on which they may agree less. On whether a dopant can turn positive, negative, both or neither anywhere in the gap, they agree for 12 of the 13 whose stable charges all three give.", "The remaining notes are on the crystal's structure and ground state.", "The crystal lies 14 meV per atom above another structure of this formula, a measured one (COD 7206075) in space group I4_1/amd."]}, "run_times": {"this_property": ["Our DFT code, r²SCAN single point (6 atoms, 144 k-points): 5 s on 4 vCPUs (AMD EPYC).", "Our DFT code, HSE06 single point with band energies (6 atoms, 200 k-points, bands at 3 k-points): 17 s on 16 vCPUs (AMD EPYC).", "Our DFT code, r²SCAN single point with band energies (6 atoms, 490 k-points, bands at 4 k-points): 9 s on 4 vCPUs (Intel Xeon).", "Our DFT code, r²SCAN DFPT Γ-point phonons, permittivity and Born charges with their ground state (6 atoms, 216 k-points, further k-points of its own for the field's response): 23 s on 4 vCPUs (AMD EPYC).", "Our DFT code, r²SCAN DFPT Γ-point phonons with their ground state (6 atoms, 882 k-points): 14 s on 16 vCPUs (AMD EPYC).", "pydefect, finite-size charge corrections, 45 runs: 1 to 4 s each on 4 vCPUs (AMD EPYC), summing to 1.8 min.", "Its runs, timed or not, include those on the perfect crystal, and the semilocal search for the defect's structures."]}}